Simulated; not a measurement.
{"formula": "BiSc3(BO3)4", "space_group": "R32", "property": "infrared spectrum", "method": {"name": "r²SCAN, from the harmonic vibrations at Γ and the Born charges", "program": "dft", "known_error": "In our tests of r²SCAN on 200 measured infrared and Raman lines of 41 crystals, half of the frequencies were within 1.6% and nine in ten within 7%, soft ones worst, but no intensity was compared with a measurement."}, "notes": ["By symmetry, the optical modes are 7A1, seen in Raman spectra alone; 12A2, seen in infrared spectra alone; and 19E, seen in both Raman and infrared spectra.", "Only a few kinds of bond are examined in naming a mode's motion, so it may also stretch others.", "The lines are at their harmonic, transverse frequencies, and a negative one is imaginary. Stability away from Γ wasn't calculated. Intensities are areas, averaged over directions and for a mole of the formula as it's written. A relative one has the largest as 100, and is null where symmetry forbids the line. Brackets give the direction of the field that is absorbed. Only the main shares of the kinetic energy are given.", "The values leave out spin–orbit coupling.", "The remaining notes are on the crystal's structure and ground state.", "With spin–orbit coupling a gap in r²SCAN is usually too narrow, so it needn't be nearer the real one than the gap without."], "caution": "Some of these results are doubtful; see the notes after them.", "structure": {"cell": {"a": 9.813, "c": 7.91}, "sites": [["Bi", "3a", 0, 0, 0], ["Sc", "9d", 0.5478, 0, 0], ["B", "3b", 0, 0, 0.5], ["B", "9e", 0.4525, 0, 0.5], ["O", "9e", 0.5921, 0, 0.5], ["O", "9e", 0.8597, 0, 0.5], ["O", "18f", 0.019, 0.2108, 0.179]], "relaxed_in": "r²SCAN", "starting_structure": "a calculated one from the Alexandria database"}, "values": {"infrared_active_lines": 31, "strongest_line_cm-1": null, "as_calculated_for_the_unstable_structure": {"strongest_line_cm-1": 1232, "its_intensity_km_per_mol": 6556, "total_intensity_km_per_mol": 23130, "highest_polar_longitudinal_frequency_cm-1": 1401, "lines": [{"frequency_cm-1": -63, "symmetry": "A2 (∥ c)", "relative_intensity": 6, "raman_active": false, "kinetic_energy": "O 90%", "motion": "turns BO₃ groups"}, {"frequency_cm-1": 65, "symmetry": "A2 (∥ c)", "relative_intensity": 2, "raman_active": false, "kinetic_energy": "Bi 55%, O 25%, Sc 16%"}, {"frequency_cm-1": 82, "symmetry": "E (⊥ c)", "relative_intensity": 2, "raman_active": true, "kinetic_energy": "Bi 52%, O 26%, Sc 19%"}, {"frequency_cm-1": 143, "symmetry": "E (⊥ c)", "relative_intensity": 0, "raman_active": true, "kinetic_energy": "O 59%, Sc 30%", "motion": "shifts BO₃ groups"}, {"frequency_cm-1": 167, "symmetry": "A2 (∥ c)", "relative_intensity": 2, "raman_active": false, "kinetic_energy": "O 60%, Sc 31%"}, {"frequency_cm-1": 171, "symmetry": "A1", "relative_intensity": null, "raman_active": true, "kinetic_energy": "O 47%, Sc 41%", "motion": "shifts BO₃ groups"}, {"frequency_cm-1": 173, "symmetry": "E (⊥ c)", "relative_intensity": 0, "raman_active": true, "kinetic_energy": "O 76%, Sc 16%", "motion": "turns BO₃ groups"}, {"frequency_cm-1": 194, "symmetry": "E (⊥ c)", "relative_intensity": 10, "raman_active": true, "kinetic_energy": "O 63%, Sc 20%", "motion": "shifts BO₃ groups"}, {"frequency_cm-1": 194, "symmetry": "A2 (∥ c)", "relative_intensity": 0, "raman_active": false, "kinetic_energy": "O 61%, Sc 30%"}, {"frequency_cm-1": 210, "symmetry": "A2 (∥ c)", "relative_intensity": 1, "raman_active": false, "kinetic_energy": "O 94%", "motion": "turns BO₃ groups"}, {"frequency_cm-1": 244, "symmetry": "E (⊥ c)", "relative_intensity": 7, "raman_active": true, "kinetic_energy": "O 88%", "motion": "turns BO₃ groups"}, {"frequency_cm-1": 253, "symmetry": "A2 (∥ c)", "relative_intensity": 10, "raman_active": false, "kinetic_energy": "O 55%, Sc 39%"}, {"frequency_cm-1": 271, "symmetry": "E (⊥ c)", "relative_intensity": 0, "raman_active": true, "kinetic_energy": "Sc 43%, O 42%"}, {"frequency_cm-1": 291, "symmetry": "E (⊥ c)", "relative_intensity": 3, "raman_active": true, "kinetic_energy": "O 76%, Sc 24%", "motion": "turns BO₃ groups"}, {"frequency_cm-1": 302, "symmetry": "A1", "relative_intensity": null, "raman_active": true, "kinetic_energy": "O 64%, Sc 36%"}, {"frequency_cm-1": 319, "symmetry": "E (⊥ c)", "relative_intensity": 7, "raman_active": true, "kinetic_energy": "O 78%, Sc 18%"}, {"frequency_cm-1": 337, "symmetry": "A2 (∥ c)", "relative_intensity": 8, "raman_active": false, "kinetic_energy": "O 63%, Sc 25%", "motion": "stretches Sc–O"}, {"frequency_cm-1": 377, "symmetry": "A2 (∥ c)", "relative_intensity": 12, "raman_active": false, "kinetic_energy": "O 60%, Sc 30%", "motion": "stretches Sc–O"}, {"frequency_cm-1": 379, "symmetry": "E (⊥ c)", "relative_intensity": 3, "raman_active": true, "kinetic_energy": "O 64%, Sc 29%", "motion": "stretches Sc–O"}, {"frequency_cm-1": 386, "symmetry": "E (⊥ c)", "relative_intensity": 53, "raman_active": true, "kinetic_energy": "O 60%, Sc 36%", "motion": "stretches Sc–O"}, {"frequency_cm-1": 426, "symmetry": "E (⊥ c)", "relative_intensity": 0, "raman_active": true, "kinetic_energy": "O 71%, Sc 25%", "motion": "stretches Sc–O"}, {"frequency_cm-1": 456, "symmetry": "A1", "relative_intensity": null, "raman_active": true, "kinetic_energy": "O 75%, Sc 21%", "motion": "stretches Sc–O"}, {"frequency_cm-1": 574, "symmetry": "E (⊥ c)", "relative_intensity": 0, "raman_active": true, "kinetic_energy": "O 86%", "motion": "bends BO₃ groups"}, {"frequency_cm-1": 609, "symmetry": "A1", "relative_intensity": null, "raman_active": true, "kinetic_energy": "O 89%", "motion": "bends BO₃ groups"}, {"frequency_cm-1": 623, "symmetry": "A2 (∥ c)", "relative_intensity": 0, "raman_active": false, "kinetic_energy": "O 87%", "motion": "bends BO₃ groups"}, {"frequency_cm-1": 628, "symmetry": "E (⊥ c)", "relative_intensity": 0, "raman_active": true, "kinetic_energy": "O 86%", "motion": "bends BO₃ groups"}, {"frequency_cm-1": 657, "symmetry": "E (⊥ c)", "relative_intensity": 5, "raman_active": true, "kinetic_energy": "O 84%, B 15%", "motion": "bends BO₃ groups"}, {"frequency_cm-1": 692, "symmetry": "A2 (∥ c)", "relative_intensity": 18, "raman_active": false, "kinetic_energy": "B 79%, O 21%", "motion": "bends BO₃ groups"}, {"frequency_cm-1": 725, "symmetry": "E (⊥ c)", "relative_intensity": 0, "raman_active": true, "kinetic_energy": "B 69%, O 30%", "motion": "bends BO₃ groups"}, {"frequency_cm-1": 737, "symmetry": "A2 (∥ c)", "relative_intensity": 3, "raman_active": false, "kinetic_energy": "B 74%, O 25%", "motion": "bends BO₃ groups"}, {"frequency_cm-1": 963, "symmetry": "A1", "relative_intensity": null, "raman_active": true, "kinetic_energy": "O 100%", "motion": "stretches B–O symmetrically"}, {"frequency_cm-1": 966, "symmetry": "E (⊥ c)", "relative_intensity": 0, "raman_active": true, "kinetic_energy": "O 99%", "motion": "stretches B–O symmetrically"}, {"frequency_cm-1": 984, "symmetry": "A1", "relative_intensity": null, "raman_active": true, "kinetic_energy": "O 98%", "motion": "stretches B–O symmetrically"}, {"frequency_cm-1": 1232, "symmetry": "E (⊥ c)", "relative_intensity": 100, "raman_active": true, "kinetic_energy": "B 76%, O 24%", "motion": "stretches B–O antisymmetrically"}, {"frequency_cm-1": 1239, "symmetry": "A2 (∥ c)", "relative_intensity": 0, "raman_active": false, "kinetic_energy": "B 74%, O 25%", "motion": "stretches B–O antisymmetrically"}, {"frequency_cm-1": 1248, "symmetry": "E (⊥ c)", "relative_intensity": 72, "raman_active": true, "kinetic_energy": "B 74%, O 26%", "motion": "stretches B–O antisymmetrically"}, {"frequency_cm-1": 1269, "symmetry": "E (⊥ c)", "relative_intensity": 25, "raman_active": true, "kinetic_energy": "B 71%, O 28%", "motion": "stretches B–O antisymmetrically"}, {"frequency_cm-1": 1270, "symmetry": "A1", "relative_intensity": null, "raman_active": true, "kinetic_energy": "B 73%, O 26%", "motion": "stretches B–O antisymmetrically"}]}}, "ground_state": {"method": "r²SCAN", "program": "dft", "energy_above_hull_meV_per_atom": 0, "magnetic_order": "none"}, "notes_on_the_results": {"notes": ["No line or strength counts as a value, since the structure is unstable.", "The Born charges, as means over directions and each element's atoms, are 4.53 for Bi, 4.00 for Sc, 2.40 for B and −2.18 for O. A line's dipole needn't follow from the mean Born charges, since their principal values run from 0.74 to 3.59 for B and from −3.13 to −1.00 for O.", "An imaginary frequency means that in r²SCAN the crystal would distort along that vibration. Moving the atoms along the vibration at 63i cm⁻¹ would lower the space group to R3.", "The remaining notes are on the crystal's structure and ground state.", "Without spin–orbit coupling, a wide gap in r²SCAN of an oxide of Bi is typically within about 10% of the measured edge of absorption."]}, "run_times": {"this_property": ["r²SCAN DFPT Γ-point phonons, permittivity and Born charges with their ground state (20 atoms, 54 k-points, further k-points of its own for the field's response): 38 s on 16 vCPUs (AMD EPYC)."]}}